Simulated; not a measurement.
{"formula": "Ti2RhPdAl2", "space_group": "P-6m2", "property": "magnetic ground state among collinear orders", "method": {"name": "r²SCAN", "program": "dft", "known_error": "On metals with no moment on V to Ni or in an f shell in our tests, it told rightly whether a magnet has a net moment or is an antiferromagnet in 4 of 7, gave moments to 7 of 18 that have no magnetic order, and made weak magnets' moments several times too large. Its competing phases and elements may have used one too. Put on one zero, their energies agreed within 0.13 meV per atom in nine of ten, but about one magnetic run in fifty ended in another state."}, "notes": ["The moments are spins alone, and a site's is that within a sphere whose radius is about 0.4 of its atom's shortest bond."], "structure": {"cell": {"a": 4.439, "c": 5.243}, "sites": [["Ti", "2g", 0, 0, 0.24], ["Rh", "1c", "1/3", "2/3", 0], ["Pd", "1f", "2/3", "1/3", 0.5], ["Al", "1d", "1/3", "2/3", 0.5], ["Al", "1e", "2/3", "1/3", 0]], "relaxed_in": "r²SCAN", "starting_structure": "a calculated one from the Open Quantum Materials Database"}, "values": {"magnetic_order": "antiferromagnetic", "kind_of_order_is_decided_in_this_method": false, "net_moment_μB_per_formula_unit": 0.0, "site_moments_μB": {"Ti": [0.22, -0.22]}}, "ground_state": {"method": "r²SCAN", "program": "dft", "energy_above_hull_meV_per_atom": 41}, "notes_on_the_results": {"notes": ["The magnetic order is undecided, since the lowest states are too close to rank with confidence. The values are for one of them. Spins are parallel out to 2.52 Å, and opposed in all of the Ti–Ti pairs at 2.73 Å. The spins form (001) layers 2.5 to 2.7 Å apart, two up and two down. Only some starts reach its moments, and DFT often gives such a metal moments that the real one lacks, so this one's may not be real.", "This is the lowest state found from ten collinear starts. With the two compared states relaxed and with the full k-points, this state lies 0.3 meV per Ti below the state without moments."]}}